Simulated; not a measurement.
{"title": "GeH₃CH₃(g) → GeH₂CH₃* + H*, at the two atoms of one dimer (bare Ge and bare Ge) on otherwise H-covered Ge(001)-2×1", "sort": "dissociative adsorption", "process": "epitaxy on Ge from the vapour, or its doping, pretreatment or contamination", "equation": "GeH₃CH₃(g) → GeH₂CH₃* + H*", "surface": "H-covered Ge(001)-2×1: rows of dimers, eight to a cell. Each dangling bond bears H, except at the reacting site. The site is the two atoms of one dimer (Ge and Ge), which are bare. What it costs to uncover a site isn't counted. In the equation, * marks a group on the surface.", "molecules": ["methylgermane"], "series": [{"series": "dissociative adsorption, as the reaction changes (crystal: Ge; face: (001)-2×1; cover of the other sites: H; at the two atoms of one dimer (bare Ge and bare Ge))", "what_changes": "the reaction", "here": "GeH₃CH₃(g) → GeH₂CH₃* + H*"}, {"series": "dissociative adsorption, as the crystal changes (reaction: GeH₃CH₃(g) → GeH₂CH₃* + H*; face: (001)-2×1; cover of the other sites: H; site: the two atoms of one dimer)", "what_changes": "the crystal", "here": "Ge, at the two atoms of one dimer (bare Ge and bare Ge)"}, {"series": "dissociative adsorption, as the cover of the other sites changes (reaction: GeH₃CH₃(g) → GeH₂CH₃* + H*; crystal: Ge; face: (001)-2×1; at the two atoms of one dimer (bare Ge and bare Ge))", "what_changes": "the cover of the other sites", "here": "H"}, {"series": "dissociative adsorption, as the face changes (reaction: GeH₃CH₃(g) → GeH₂CH₃* + H*; crystal: Ge; cover of the other sites: H)", "what_changes": "the face", "here": "(001)-2×1, at the two atoms of one dimer (bare Ge and bare Ge)"}], "method": {"slab": "The slab has 7 atomic layers, and was built at the bulk's r²SCAN+rVV10 lattice constants. Its lowest two layers are held, as is the underside's ending of H. The top's reconstruction and cover were chosen, and weren't tested against others. For this record DFT relaxed all but the 64 held atoms of the slab's 158 (Ge₁₁₂H₄₆), in a periodic cell of 16.00 by 16.00 Å at 90° (2.56 nm²) that is 27.5 Å high.", "dft": "Plane-wave PAW DFT in our DFT code, with a cutoff of 510 eV (around which the plane waves fade out), the single k-point (0.25, 0.25), Gaussian smearing of 0.02 eV and a dipole correction. Each gas is one molecule in a box, at the same cutoff. Structures were converged on r²SCAN+rVV10's own forces, to 0.03 eV/Å unless a doubt says otherwise, by our optimiser, in which a learned potential only chooses the next point. Each energy is then a single point with a search for lower electronic states, magnetic ones included. The values in HSE06-D3(BJ), rev-vdW-DF2 and RPBE are such single points on r²SCAN+rVV10's structures, and not those methods' own minima or saddles. RPBE has no dispersion term, so can put a state that dispersion binds, as it does a large adsorbed molecule, far too high.", "search": "Paths were searched with the potential PET-MAD (PET-MAD-S 1.6, learned from r²SCAN without spin), with D3(BJ) added. From 2 choices of reacting atoms it relaxed 135 poses with the bonds half made, tried to climb from 19 of them to saddles, and drove the bonds from 10 other starts, and found 9 paths, repeats included. 3 of the lowest paths were then tried in DFT. The record gives one that runs downhill from the gas if there is one, and otherwise the lowest, preferring those without side reactions. Each saddle has a negative curvature in DFT, and was followed down on both sides. A lower path, or another reaction altogether, may exist. Any barrier between the gas and the path's start wasn't searched for in DFT.", "clusters": "A value “on a cluster” is the slab's in HSE06-D3(BJ), plus the named method's less HSE06-D3(BJ)'s on CH18Ge10, which is cut from each structure around the reacting atoms, with H on its 12 cut bonds. A gas is its own cluster. Those runs are our DFT code's, all-electron and scalar-relativistic, with the functionals in x2c-TZVPPall with added diffuse functions, and with no counterpoise correction. Whatever the cluster leaves out, such as most of a molecule's binding by dispersion, stays the hybrid's. As a test of the cut, the change from r²SCAN+rVV10 to HSE06-D3(BJ) in the barrier differs by 0.06 eV between cluster and slab, or 9% of that value.", "zero_point_terms": "They are harmonic, from the vibrations of 14 atoms at and around the reacting bonds, with all the others held. Each is for r²SCAN+rVV10's own states, and needn't suit a method whose value is between others.", "warnings": "The optimiser's points go through the program's interface for dynamics, which can warn of a trajectory's energy whenever the search jumps to an unrelated structure. A real change of electronic state at a given structure shows against its single point, and is then listed as a doubt."}, "known_errors": ["This sort of step missed our check against measurements. Against 3 measured activation energies of hydrides' and HCl's sticking on Si(001) and Ge(001), with zero-point terms added and the lowest of our mechanisms for each, r²SCAN+rVV10 was off by 0.33 eV on average (98% of their mean size), and too low in each. On the same structures the error was 0.26 eV (77%) in HSE06-D3(BJ), 0.21 eV (62%) in rev-vdW-DF2, 0.19 eV (57%) in RPBE. An apparent activation energy of sticking is only a rough measure of the saddle's energy from the gas.", "In 94 random steps of this kind, a second search with two to four times the tries found a path more than 0.1 eV lower, or one with no barrier, in 6, where barriers averaged 1.0 eV. Six slower ones hadn't ended, and neither search can find a mechanism that wasn't among its routes.", "On our structures, mostly of non-metals, VASP's single points repeated 133 of r²SCAN+rVV10's barriers to 0.008 eV on average (1% of their mean size), and 159 reaction energies to 0.012 eV (1%). A finer k-mesh moved such values by under 0.01 eV on average (under 1%), and by 0.17 eV at most.", "Energies are electronic ones, extrapolated to no smearing, with no zero-point, thermal or entropy terms and no spin–orbit coupling. They hold for this slab and coverage, and the slab's size wasn't varied for this case."], "reacting_bonds": {"site_and_mechanism": "GeH₂CH₃ goes to a surface Ge atom and H to the other", "bonds_to_form": ["Ge159–Ge12", "H164–Ge11"], "bonds_to_break": ["Ge159–H164"]}, "outcome": "One saddle was found on the path.", "values": [{"quantity": "barrier", "definition": "The energy of the saddle less that of the adsorbed complex. The path itself starts 0.06 eV above the latter, and no barrier between those two was calculated.", "eV": {"r²SCAN+rVV10": 0.6, "HSE06-D3(BJ)": 0.66, "rev-vdW-DF2": 0.68, "RPBE": 0.52, "ωB97M-V on a cluster": 0.81}, "agreement": "The slab's 3 methods with dispersion span 0.08 eV, or 13% of r²SCAN+rVV10's value.", "zero_point_term_to_add_eV": {"r²SCAN+rVV10": -0.04}}, {"quantity": "saddle's energy from the gas", "definition": "The energy of the saddle less that of the reactants apart. It's negative where the saddle lies below the gas's level.", "eV": {"r²SCAN+rVV10": 0.06, "HSE06-D3(BJ)": 0.01, "rev-vdW-DF2": 0.21, "RPBE": 0.68, "ωB97M-V on a cluster": 0.2}, "agreement": "The slab's 3 methods with dispersion agree on the sign, and span 0.20 eV. RPBE, without dispersion, has the same sign as r²SCAN+rVV10.", "zero_point_term_to_add_eV": {"r²SCAN+rVV10": -0.03}}, {"quantity": "reverse barrier", "definition": "The energy of the saddle less that of the path's end.", "eV": {"r²SCAN+rVV10": 1.95, "HSE06-D3(BJ)": 2.0, "rev-vdW-DF2": 1.71, "RPBE": 1.75, "ωB97M-V on a cluster": 2.2}, "agreement": "The slab's 3 methods with dispersion span 0.29 eV, or 15% of r²SCAN+rVV10's value.", "zero_point_term_to_add_eV": {"r²SCAN+rVV10": -0.05}}, {"quantity": "largest rise", "definition": "Each method's own largest rise from one state to a later one, between the reactants and the products, among the states that it calculated. In r²SCAN+rVV10 it's from the adsorbed complex to the saddle.", "eV": {"r²SCAN+rVV10": 0.6, "HSE06-D3(BJ)": 0.66, "rev-vdW-DF2": 0.68, "RPBE": 0.68, "ωB97M-V on a cluster": 0.81}, "agreement": "The slab's 3 methods with dispersion span 0.08 eV, or 13% of r²SCAN+rVV10's value.", "zero_point_term_to_add_eV": {"r²SCAN+rVV10": -0.04}}, {"quantity": "adsorption energy", "definition": "The energy of the adsorbed complex less that of the reactants apart. It's negative where the gas binds, before it reacts. Only places near the reacting sites were searched.", "eV": {"r²SCAN+rVV10": -0.53, "HSE06-D3(BJ)": -0.65, "rev-vdW-DF2": -0.47, "RPBE": 0.16, "ωB97M-V on a cluster": -0.6}, "agreement": "The slab's 3 methods with dispersion agree on the sign, and span 0.18 eV, or 34% of r²SCAN+rVV10's value. RPBE, without dispersion, has the opposite sign to r²SCAN+rVV10.", "zero_point_term_to_add_eV": {"r²SCAN+rVV10": 0.01}}, {"quantity": "reaction energy", "definition": "The energy of the path's end less that of the reactants apart. It's negative where the step releases energy. The product is the minimum in which this path ends, and may not be the lowest.", "eV": {"r²SCAN+rVV10": -1.89, "HSE06-D3(BJ)": -2.0, "rev-vdW-DF2": -1.5, "RPBE": -1.06, "ωB97M-V on a cluster": -1.99}, "agreement": "The slab's 3 methods with dispersion agree on the sign, and span 0.50 eV, or 26% of r²SCAN+rVV10's value. RPBE, without dispersion, has the same sign as r²SCAN+rVV10.", "zero_point_term_to_add_eV": {"r²SCAN+rVV10": 0.02}}], "rate_constants": {"about": "log₁₀ of rates in s⁻¹ over one saddle at one site, by harmonic transition-state theory. Each takes its method's energies, and r²SCAN+rVV10's quantum vibrations of the atoms that the zero-point terms cover, with those under 50 cm⁻¹ raised to that. The spread is that of the methods with dispersion. It isn't the whole error, since tunnelling, other paths, anharmonic motion and the other atoms' entropy are left out. None is given where a barrier is too low for the theory, or from a molecule that the method binds by under 3kT. They haven't been checked against measurements, and aren't rates of growth or etching.", "tables": [{"of": "From the gas over the saddle. It's for a free site and an ideal gas at 1 Torr, and holds while adsorbed molecules mostly desorb again. None is given where they would mostly fill the site.", "rates": [{"celsius": 300, "log10_per_second": {"r²SCAN+rVV10": 0.8, "HSE06-D3(BJ)": 1.3, "rev-vdW-DF2": -0.5, "RPBE": -4.7, "ωB97M-V on a cluster": -0.5}, "spread_in_decades": 1.8}, {"celsius": 400, "log10_per_second": {"r²SCAN+rVV10": 1.0, "HSE06-D3(BJ)": 1.4, "rev-vdW-DF2": -0.2, "RPBE": -3.7, "ωB97M-V on a cluster": -0.1}, "spread_in_decades": 1.6}, {"celsius": 500, "log10_per_second": {"r²SCAN+rVV10": 1.1, "HSE06-D3(BJ)": 1.4, "rev-vdW-DF2": 0.1, "RPBE": -3.0, "ωB97M-V on a cluster": 0.2}, "spread_in_decades": 1.3}]}, {"of": "From the adsorbed complex over the saddle. The molecule can desorb instead, so this doesn't rank gases by how readily they react.", "rates": [{"celsius": 300, "log10_per_second": {"r²SCAN+rVV10": 7.3, "HSE06-D3(BJ)": 6.8, "rev-vdW-DF2": 6.6, "RPBE": null, "ωB97M-V on a cluster": 5.5}, "spread_in_decades": 1.8}, {"celsius": 400, "log10_per_second": {"r²SCAN+rVV10": 8.1, "HSE06-D3(BJ)": 7.6, "rev-vdW-DF2": 7.5, "RPBE": null, "ωB97M-V on a cluster": 6.5}, "spread_in_decades": 1.6}, {"celsius": 500, "log10_per_second": {"r²SCAN+rVV10": 8.6, "HSE06-D3(BJ)": 8.2, "rev-vdW-DF2": 8.1, "RPBE": null, "ωB97M-V on a cluster": 7.2}, "spread_in_decades": 1.4}]}, {"of": "Backwards from the path's end over the saddle.", "rates": [{"celsius": 300, "log10_per_second": {"r²SCAN+rVV10": -4.0, "HSE06-D3(BJ)": -4.4, "rev-vdW-DF2": -1.9, "RPBE": -2.2, "ωB97M-V on a cluster": -6.1}, "spread_in_decades": 4.2}, {"celsius": 400, "log10_per_second": {"r²SCAN+rVV10": -1.4, "HSE06-D3(BJ)": -1.9, "rev-vdW-DF2": 0.3, "RPBE": 0.1, "ωB97M-V on a cluster": -3.3}, "spread_in_decades": 3.6}, {"celsius": 500, "log10_per_second": {"r²SCAN+rVV10": 0.4, "HSE06-D3(BJ)": 0.1, "rev-vdW-DF2": 2.0, "RPBE": 1.7, "ωB97M-V on a cluster": -1.2}, "spread_in_decades": 3.2}]}]}, "states": {"about": "All of these are r²SCAN+rVV10's, unless a key names another method. An atom's number is its place in the cell, and a bonded neighbour is any atom within about 1.3 times the sum of the covalent radii, which at a saddle can be a mere contact. Energies count from the surface before the step, with any arriving gas far away. An imaginary wavenumber is from DFT's curvature along a direction that the optimiser's model gave, so its size is a lower limit. Stiff vibrations are the harmonic ones above 1300 cm⁻¹, of the atoms around the reacting bonds alone. Bader's charges are left out where their basins were doubtful, and on a slab with covalent bonds between like atoms, where their signs can mislead. Löwdin's are on another scale, and are too positive by the electrons that their orbitals miss, as their mean shows. A slab's gap and edges are those of the whole thin slab at its k-points, surface states and underside included, so they aren't the material's own. Those points omit Γ, so they can overstate even the slab's gap, and serve only to compare states. Where a molecule has no bound empty level, its LUMO is a state of its box. The dipole is the whole cell's, and is positive where its positive end is on top.", "in_order": [{"state": "the surface before the step", "is": "a minimum", "bonded_neighbours_Å": {"Ge11": "Ge23 2.43, Ge27 2.44, Ge12 2.50", "Ge12": "Ge11 2.50, Ge28 2.52, Ge24 2.52"}, "loewdin_charges_e": {"Ge11": 0.21, "Ge12": -0.1, "mean of all atoms": 0.03}, "gap_eV": {"r²SCAN+rVV10": 1.12, "HSE06-D3(BJ)": 1.5}, "band_edges_from_the_vacuum_eV": {"r²SCAN+rVV10": {"highest_filled": -5.08, "lowest_empty": -3.97}, "HSE06-D3(BJ)": {"highest_filled": -5.24, "lowest_empty": -3.74}}, "dipole_e_Å": 0.15}, {"state": "the arriving gas", "is": "a molecule of GeCH₆", "lengths_Å": {"Ge159–H164": 1.53}, "stiff_vibrations_per_cm": [1464, 1466, 2139, 2143, 2143, 3051, 3137, 3138], "bonded_neighbours_Å": {"Ge159": "H165 1.53, H166 1.53, H164 1.53, C160 1.94", "H164": "Ge159 1.53"}, "loewdin_charges_e": {"Ge159": 0.56, "H164": -0.06, "mean of all atoms": 0.04}, "homo_lumo_gap_eV": {"r²SCAN+rVV10": 7.77, "HSE06-D3(BJ)": 7.98}}, {"state": "the adsorbed complex", "is": "a minimum off the path, the lowest that was found with the gas whole, which may lie at another site", "energy_eV": -0.53, "lengths_Å": {"Ge159–H164": 1.52, "H166–Ge11": 1.9, "Ge159–Ge11": 3.26}, "stiff_vibrations_per_cm": [1442, 1445, 1762, 2144, 2167, 3040, 3129, 3142], "bonded_neighbours_Å": {"Ge11": "H166 1.90, Ge23 2.45, Ge27 2.46, Ge12 2.55", "Ge159": "H165 1.52, H164 1.52, H166 1.60, C160 1.93", "H164": "Ge159 1.52", "H166": "Ge159 1.60, Ge11 1.90"}, "loewdin_charges_e": {"Ge11": 0.19, "Ge159": 0.65, "H164": -0.03, "H166": -0.07, "mean of all atoms": 0.03}, "gap_eV": {"r²SCAN+rVV10": 1.5, "HSE06-D3(BJ)": 1.9}, "dipole_e_Å": 0.48, "other_bonds_since_the_reactants": "Ge11–H166 formed"}, {"state": "the path's start", "is": "a minimum", "energy_eV": -0.47, "lengths_Å": {"Ge159–Ge12": 3.99, "H164–Ge11": 1.91, "Ge159–H164": 1.59}}, {"state": "the saddle", "is": "a saddle", "energy_eV": 0.06, "lengths_Å": {"Ge159–Ge12": 2.95, "H164–Ge11": 1.65, "Ge159–H164": 1.87}, "angles_deg": {"H164–Ge159–Ge12": 75, "Ge159–H164–Ge11": 124}, "imaginary_wavenumber_per_cm": 245, "stiff_vibrations_per_cm": [1440, 1455, 1595, 2044, 2121, 3035, 3124, 3156], "bonded_neighbours_Å": {"Ge11": "H164 1.65, Ge27 2.45, Ge23 2.45, Ge12 2.52", "Ge12": "Ge28 2.49, Ge24 2.49, Ge11 2.52, Ge159 2.95", "Ge159": "H166 1.53, H165 1.54, H164 1.87, C160 1.94, Ge12 2.95", "H164": "Ge11 1.65, Ge159 1.87"}, "loewdin_charges_e": {"Ge11": 0.13, "Ge12": -0.17, "Ge159": 0.64, "H164": -0.05, "mean of all atoms": 0.03}, "gap_eV": {"r²SCAN+rVV10": 1.44, "HSE06-D3(BJ)": 1.81}, "dipole_e_Å": 0.51}, {"state": "the path's end", "is": "a minimum", "energy_eV": -1.89, "lengths_Å": {"Ge159–Ge12": 2.42, "H164–Ge11": 1.54, "Ge159–H164": 4.09}, "stiff_vibrations_per_cm": [1455, 1458, 2041, 2090, 2105, 3043, 3130, 3135], "bonded_neighbours_Å": {"Ge11": "H164 1.54, Ge23 2.45, Ge27 2.45, Ge12 2.50", "Ge12": "Ge159 2.42, Ge28 2.45, Ge24 2.46, Ge11 2.50", "Ge159": "H165 1.53, H166 1.53, C160 1.95, Ge12 2.42", "H164": "Ge11 1.54"}, "loewdin_charges_e": {"Ge11": 0.1, "Ge12": -0.01, "Ge159": 0.46, "H164": -0.02, "mean of all atoms": 0.03}, "gap_eV": {"r²SCAN+rVV10": 1.77, "HSE06-D3(BJ)": 2.17}, "dipole_e_Å": 0.31}]}, "structures": {"about": "Positions in Å of the reacting groups and the atoms that hold them, with the vacuum along +z. The slab is periodic in its plane, so two bonded atoms may be printed a cell apart. The minima and saddles are r²SCAN+rVV10's.", "the path's start": "Ge11 9.02 8.00 15.07; Ge12 11.48 8.01 15.76; Ge23 8.10 5.96 14.05; Ge24 11.88 6.11 14.13; Ge27 8.11 10.04 14.05; Ge28 11.88 9.89 14.13; Ge159 8.36 8.14 18.24; C160 9.29 6.55 18.81; H161 9.53 6.64 19.87; H162 8.67 5.67 18.65; H163 10.22 6.45 18.25; H164 8.01 7.97 16.69; H165 6.98 8.30 18.87; H166 9.17 9.42 18.32", "the saddle": "Ge11 8.91 8.01 15.13; Ge12 11.39 8.00 15.59; Ge23 8.10 5.95 14.06; Ge24 11.90 6.07 14.11; Ge27 8.10 10.05 14.04; Ge28 11.89 9.93 14.10; Ge159 9.83 8.12 18.10; C160 10.62 6.44 18.67; H161 10.44 6.32 19.74; H162 10.14 5.62 18.14; H163 11.68 6.43 18.44; H164 8.55 8.03 16.74; H165 8.50 8.29 18.86; H166 10.59 9.43 18.32", "the path's end": "Ge11 8.77 8.00 15.34; Ge12 11.27 8.01 15.36; Ge23 8.12 6.00 14.08; Ge24 11.89 6.01 14.08; Ge27 8.12 10.00 14.07; Ge28 11.87 9.99 14.05; Ge159 12.23 8.22 17.58; C160 12.44 6.51 18.49; H161 12.85 6.67 19.48; H162 11.48 6.01 18.58; H163 13.12 5.87 17.92; H164 8.23 8.01 16.78; H165 11.35 9.16 18.41; H166 13.60 8.89 17.41"}, "run_times": ["relaxations with the learned potential PET-MAD and D3(BJ) (158 atoms): 27 s on 8 vCPUs (Intel Xeon).", "search for the step's paths with the learned potential PET-MAD and D3(BJ) (166 atoms): 3,081 s on 16 vCPUs (AMD EPYC).", "r²SCAN+rVV10 relaxation in our DFT code, with the learned potential PET-MAD choosing the steps, 4 runs (158 to 166 atoms): 108 to 446 s each on 16 vCPUs (AMD EPYC, Intel Xeon).", "r²SCAN+rVV10 single point in our DFT code, with a search for lower electronic states, 7 runs (158 to 166 atoms): 306 to 576 s each on 16 vCPUs (AMD EPYC, Intel Xeon).", "r²SCAN+rVV10 relaxation of a molecule in our DFT code, with the learned potential PET-MAD choosing the steps (8 atoms): 17 s on 8 vCPUs (AMD EPYC).", "r²SCAN+rVV10 single point of a molecule in our DFT code, with a search for lower electronic states (8 atoms): 17 s on 8 vCPUs (AMD EPYC).", "r²SCAN+rVV10 search for saddles and their ends in our DFT code, with the learned potential PET-MAD choosing the steps (166 atoms): 2,969 s on 16 vCPUs (AMD EPYC).", "rev-vdW-DF2 single point of a molecule in our DFT code, with a search for lower electronic states (8 atoms): 20 s on 8 vCPUs (AMD EPYC).", "RPBE single point of a molecule in our DFT code, with a search for lower electronic states (8 atoms): 12 s on 8 vCPUs (AMD EPYC).", "HSE06-D3(BJ) single point of a molecule in our DFT code, with a search for lower electronic states (8 atoms): 24 s on 8 vCPUs (AMD EPYC).", "rev-vdW-DF2 single point in our DFT code, with a search for lower electronic states (158 atoms): 143 s on 16 vCPUs (AMD EPYC).", "RPBE single point in our DFT code, with a search for lower electronic states (158 atoms): 138 s on 16 vCPUs (AMD EPYC).", "HSE06-D3(BJ) single point in our DFT code, with a search for lower electronic states (158 atoms): 40 s on one H200.", "rev-vdW-DF2 single points on 3 structures in our DFT code, with a search for lower electronic states (166 atoms): 607 s on 16 vCPUs (AMD EPYC).", "RPBE single points on 3 structures in our DFT code, with a search for lower electronic states (166 atoms): 732 s on 16 vCPUs (AMD EPYC).", "HSE06-D3(BJ) single points on 3 structures in our DFT code, with a search for lower electronic states (166 atoms): 142 s on one H100.", "r²SCAN+rVV10 force constants by finite differences in our DFT code, 4 runs (158 to 166 atoms): 803 to 5,381 s each on 16 vCPUs (AMD EPYC, Intel Xeon).", "r²SCAN+rVV10 force constants by finite differences in our DFT code (8 atoms): 147 s on 8 vCPUs (AMD EPYC).", "single points of a molecule or a capped cluster in HSE06-D3(BJ), ωB97M-V, r²SCAN+rVV10, in a triple-zeta basis, in our DFT code, 2 runs (8 to 21 atoms): 5 to 26 s each on 8 vCPUs (AMD EPYC).", "single points of a molecule or a capped cluster in HSE06-D3(BJ), ωB97M-V, r²SCAN+rVV10, in a triple-zeta basis, in our DFT code, 3 runs (29 atoms): 44 to 63 s each on 16 vCPUs (AMD EPYC, Intel Xeon)."]}